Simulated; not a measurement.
{"formula": "Ge2ON2", "space_group": "Cc", "property": "relaxed structure and formation energy", "method": {"name": "r²SCAN", "program": "dft", "known_error": "On compounds other than oxides and halides in our tests, it missed measured formation enthalpies by 0.06 eV per atom and volumes by 1.6% on average. Its competing phases and elements may have used any of our builds. Put on one zero, their energies agreed within 0.13 meV per atom in nine of ten, but about one magnetic run in fifty ended in another state."}, "notes": ["A learned potential took the relaxation's first steps, and DFT finished it. No distortion of lower symmetry was looked for, except any that an order of spins or orbitals brings, so the crystal may be unstable against one.", "The hull is built from a list of measured and predicted phases of these elements, in the same method. Most of those were relaxed by a learned potential and then loosely by DFT, which in a few left the potential's cell as it was.", "A label such as Ge1 counts that element's sites, in the structure's order.", "The formation energy is relative to diamond Ge, O₂ molecules and N₂ molecules.", "The gap in r²SCAN is typically 20 to 30% too narrow, by our tests."], "structure": {"cell": {"a": 9.84, "b": 5.405, "c": 5.899, "beta": 122.33}, "sites": [["Ge", "4a", 0, 0.0728, 0], ["Ge", "4a", 0.1722, 0.4167, 0.491], ["O", "4a", 0.1697, 0.1238, 0.6235], ["N", "4a", 0.0807, 0.3833, 0.1259], ["N", "4a", 0.3807, 0.4798, 0.1396]], "relaxed_in": "r²SCAN", "before_relaxation": {"source": "a calculated one from the Alexandria database", "space_group": "Cc", "cell": {"a": 9.954, "b": 5.463, "c": 5.957, "beta": 122.33}, "sites": [["Ge", "4a", 0, 0.0723, 0], ["Ge", "4a", 0.1722, 0.4167, 0.4903], ["O", "4a", 0.17, 0.1241, 0.6246], ["N", "4a", 0.0809, 0.3829, 0.1252], ["N", "4a", 0.3808, 0.4807, 0.1397]]}}, "values": {"formation_energy_eV_per_atom": -0.624, "energy_above_hull_meV_per_atom": 36, "cohesive_energy_eV_per_atom": 4.66, "band_gap_eV": 3.2, "gap_is_direct": false, "least_direct_gap_eV": 3.38, "density_g_per_cm3": 4.74, "volume_Å3_per_atom": 13.26, "magnetic_order": "none", "dimensions_of_bonding": 3, "is_polar": true, "nearest_neighbours_Å": {"Ge–O": 1.77, "Ge–N": 1.82}, "neighbours": {"Ge1": "1 O at 1.77 Å and 3 N (1 at 1.82 and 2 at 1.83 Å) [GeON₃ tetrahedron, angles 105 to 119°]", "Ge2": "1 O at 1.77 Å and 3 N (2 at 1.84 and 1 at 1.85 Å) [GeON₃ tetrahedron, angles 102 to 121°]", "O": "2 Ge at 1.77 Å (126° apart)", "N1": "3 Ge (1 at 1.83, 1 at 1.84 and 1 at 1.85 Å)", "N2": "3 Ge (1 at 1.82, 1 at 1.83 and 1 at 1.84 Å)"}, "shortest_distances_of_other_pairs_Å": {"Ge–Ge": 3.05}, "lowest_mixture_of_other_formulas": [{"formula": "Ge3N4", "space_group": "P6_3/m", "share_of_atoms": 0.7, "formation_energy_eV_per_atom": -0.164, "structure_is_from": "the Materials Project"}, {"formula": "GeO2", "space_group": "P4_2/mnm", "share_of_atoms": 0.3, "formation_energy_eV_per_atom": -1.818, "structure_is_from": "the Materials Project"}], "energy_above_that_mixture_meV_per_atom": 36}, "measured": ["Measured on Ge2N2O (Cmc21): volume 13.68 Å³/atom (diffraction)."], "notes_on_the_results": {"notes": ["Through its 1 O and 3 N, each Ge shares corners with 7 Ge (Ge–N/O–Ge 113 to 126°).", "Another structure of this formula, a measured one (COD 1001224) in space group Cmc2_1, lies 31 meV per atom below the crystal. That structure has a formation energy of −0.655 eV per atom and 13.8 Å³ per atom, and is listed with 10 atoms in its primitive cell. On its own mesh of k-points, that structure's gap is 3.4 eV in r²SCAN.", "No moments survive from a start with parallel spins.", "The band gap is indirect, from the zone-boundary point k = (0.5, 0.5, 0) to Γ. The least direct gap lies at Γ. Here k is in the reciprocal axes of the conventional cell."]}, "run_times": {"relaxation_and_ground_state": ["The learned potential PET-MAD, first guess at the structure, which DFT may not use (10 atoms): 9 s on 4 vCPUs (Intel Xeon).", "r²SCAN single point, 2 runs (10 atoms): 11 s (72 k-points, spin-polarised) and 18 s (300 k-points) on 4 vCPUs (AMD EPYC).", "r²SCAN relaxation (10 atoms, 72 k-points, 5 steps): 11 s on 4 vCPUs (AMD EPYC).", "r²SCAN single point with band energies, 2 runs (10 atoms, 72 k-points): 9 s (bands at 12 k-points) and 20 s (bands at 115 k-points) on 4 vCPUs (AMD EPYC).", "Together these used 5.2 vCPU-minutes."]}}